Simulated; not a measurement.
{"series": "on bare Pd(111): a precursor of Mo dissociates at its bond to Cl", "what_changes": "the rest of the precursor", "about": "These values are gathered from the members' own records, and the series may have further members that aren't given here. A pair of members is compared in the methods that have both. The methods disagree on it if two put it in opposite orders, each by more than any stated margin, and it's otherwise too close to tell if one is within that margin. Signs are counted likewise. A percentage is null where the mean size is within the margin. Agreement between methods doesn't show that they're right.", "quantities": [{"quantity": "the barrier from the lowest earlier minimum on the surface to the saddle, in eV", "methods_and_checks": ["Plane-wave PAW DFT on slabs in the DFT code, with no zero-point terms. A learned potential proposed the structures, r²SCAN+rVV10 converged them, and any other method is a single point on those. This sort of step missed our check against measurements. Against 10 barriers from the gas to the dissociation of H₂, CH₄ and NH₃ on elemental metals, derived from experiments, r²SCAN+rVV10 was off by 0.34 eV on average (55% of their mean size), and too low in 9. Of 24 differences over 0.3 eV between those cases, r²SCAN+rVV10 had the right sign in 24, and was off by 0.26 eV (35%) on average. Most of the references are for a rigid face, where ours relaxes. That of H₂ on Ru is on the way in from the gas, where ours is a later saddle. No precursor was checked. The methods' agreement is therefore also counted without them."], "members": [{"member": "MoCl₅", "note": "Its own record lists a doubt.", "r²SCAN+rVV10": 0.13, "rev-vdW-DF2": 0.1, "RPBE": 0.12}, {"member": "MoO₂Cl₂", "note": "Its own record lists a doubt.", "r²SCAN+rVV10": 0.01, "rev-vdW-DF2": 0.0, "RPBE": 0.01}], "agreement": {"margin": 0.03, "rev-vdW-DF2 against r²SCAN+rVV10": {"on_each_member's_sign": {"agree": 1, "disagree": 0, "too_close_to_tell": 1}, "on_each_pair's_order": {"agree": 1, "disagree": 0}, "mean_difference": -0.02, "mean_absolute_difference_as_percent_of_the_mean_size": 28.6, "mean_absolute_difference_in_changes_between_members_as_percent_of_their_mean_size": 16.7}, "RPBE against r²SCAN+rVV10": {"on_each_member's_sign": {"agree": 1, "disagree": 0, "too_close_to_tell": 1}, "on_each_pair's_order": {"agree": 1, "disagree": 0}, "mean_difference": -0.005, "mean_absolute_difference_as_percent_of_the_mean_size": 7.1, "mean_absolute_difference_in_changes_between_members_as_percent_of_their_mean_size": 8.3}}}, {"quantity": "the largest rise on the whole way from the reactants to the products, any desorption included, in eV", "methods_and_checks": ["Plane-wave PAW DFT on slabs in the DFT code, with no zero-point terms. A learned potential proposed the structures, r²SCAN+rVV10 converged them, and any other method is a single point on those. This sort of step missed our check against measurements. Against 10 barriers from the gas to the dissociation of H₂, CH₄ and NH₃ on elemental metals, derived from experiments, r²SCAN+rVV10 was off by 0.34 eV on average (55% of their mean size), and too low in 9. Of 24 differences over 0.3 eV between those cases, r²SCAN+rVV10 had the right sign in 24, and was off by 0.26 eV (35%) on average. Most of the references are for a rigid face, where ours relaxes. That of H₂ on Ru is on the way in from the gas, where ours is a later saddle. No precursor was checked. The methods' agreement is therefore also counted without them."], "members": [{"member": "MoCl₅", "note": "Its own record lists a doubt.", "r²SCAN+rVV10": 0.13, "rev-vdW-DF2": 0.1, "RPBE": 0.12}, {"member": "MoO₂Cl₂", "note": "Its own record lists a doubt.", "r²SCAN+rVV10": 0.01, "rev-vdW-DF2": 0.0, "RPBE": 0.32}], "agreement": {"margin": 0.03, "rev-vdW-DF2 against r²SCAN+rVV10": {"on_each_member's_sign": {"agree": 1, "disagree": 0, "too_close_to_tell": 1}, "on_each_pair's_order": {"agree": 1, "disagree": 0}, "mean_difference": -0.02, "mean_absolute_difference_as_percent_of_the_mean_size": 28.6, "mean_absolute_difference_in_changes_between_members_as_percent_of_their_mean_size": 16.7}, "RPBE against r²SCAN+rVV10": {"on_each_member's_sign": {"agree": 1, "disagree": 0, "too_close_to_tell": 1}, "on_each_pair's_order": {"agree": 0, "disagree": 1}, "mean_difference": 0.15, "mean_absolute_difference_as_percent_of_the_mean_size": 228.6, "mean_absolute_difference_in_changes_between_members_as_percent_of_their_mean_size": 266.7}}}, {"quantity": "the saddle's energy from the gas, in eV", "methods_and_checks": ["Plane-wave PAW DFT on slabs in the DFT code, with no zero-point terms. A learned potential proposed the structures, r²SCAN+rVV10 converged them, and any other method is a single point on those. This sort of step missed our check against measurements. Against 10 barriers from the gas to the dissociation of H₂, CH₄ and NH₃ on elemental metals, derived from experiments, r²SCAN+rVV10 was off by 0.34 eV on average (55% of their mean size), and too low in 9. Of 24 differences over 0.3 eV between those cases, r²SCAN+rVV10 had the right sign in 24, and was off by 0.26 eV (35%) on average. Most of the references are for a rigid face, where ours relaxes. That of H₂ on Ru is on the way in from the gas, where ours is a later saddle. No precursor was checked. The methods' agreement is therefore also counted without them."], "members": [{"member": "MoCl₅", "note": "Its own record lists a doubt.", "r²SCAN+rVV10": -3.78, "rev-vdW-DF2": -3.13, "RPBE": -0.82}, {"member": "MoO₂Cl₂", "note": "Its own record lists a doubt.", "r²SCAN+rVV10": -1.66, "rev-vdW-DF2": -1.21, "RPBE": 0.32}], "agreement": {"margin": 0.03, "rev-vdW-DF2 against r²SCAN+rVV10": {"on_each_member's_sign": {"agree": 2, "disagree": 0}, "on_each_pair's_order": {"agree": 1, "disagree": 0}, "mean_difference": 0.55, "mean_absolute_difference_as_percent_of_the_mean_size": 20.2, "mean_absolute_difference_in_changes_between_members_as_percent_of_their_mean_size": 9.4}, "RPBE against r²SCAN+rVV10": {"on_each_member's_sign": {"agree": 1, "disagree": 1}, "on_each_pair's_order": {"agree": 1, "disagree": 0}, "mean_difference": 2.47, "mean_absolute_difference_as_percent_of_the_mean_size": 90.8, "mean_absolute_difference_in_changes_between_members_as_percent_of_their_mean_size": 46.2}}}, {"quantity": "the adsorption energy, in eV", "methods_and_checks": ["Plane-wave PAW DFT on slabs in the DFT code, with no zero-point terms. A learned potential proposed the structures, r²SCAN+rVV10 converged them, and any other method is a single point on those. This sort of step missed our check against measurements. Against 10 barriers from the gas to the dissociation of H₂, CH₄ and NH₃ on elemental metals, derived from experiments, r²SCAN+rVV10 was off by 0.34 eV on average (55% of their mean size), and too low in 9. Of 24 differences over 0.3 eV between those cases, r²SCAN+rVV10 had the right sign in 24, and was off by 0.26 eV (35%) on average. Most of the references are for a rigid face, where ours relaxes. That of H₂ on Ru is on the way in from the gas, where ours is a later saddle. No precursor was checked. The methods' agreement is therefore also counted without them."], "members": [{"member": "MoCl₅", "note": "Its own record lists a doubt.", "r²SCAN+rVV10": -3.91, "rev-vdW-DF2": -3.24, "RPBE": -0.94}, {"member": "MoO₂Cl₂", "note": "Its own record lists a doubt.", "r²SCAN+rVV10": -1.67, "rev-vdW-DF2": -1.22, "RPBE": 0.32}], "agreement": {"margin": 0.03, "rev-vdW-DF2 against r²SCAN+rVV10": {"on_each_member's_sign": {"agree": 2, "disagree": 0}, "on_each_pair's_order": {"agree": 1, "disagree": 0}, "mean_difference": 0.56, "mean_absolute_difference_as_percent_of_the_mean_size": 20.1, "mean_absolute_difference_in_changes_between_members_as_percent_of_their_mean_size": 9.8}, "RPBE against r²SCAN+rVV10": {"on_each_member's_sign": {"agree": 1, "disagree": 1}, "on_each_pair's_order": {"agree": 1, "disagree": 0}, "mean_difference": 2.48, "mean_absolute_difference_as_percent_of_the_mean_size": 88.9, "mean_absolute_difference_in_changes_between_members_as_percent_of_their_mean_size": 43.8}}}, {"quantity": "the reaction energy, in eV", "methods_and_checks": ["Plane-wave PAW DFT on slabs in the DFT code, with no zero-point terms. A learned potential proposed the structures, r²SCAN+rVV10 converged them, and any other method is a single point on those. This sort of step missed our check against measurements. Against 10 barriers from the gas to the dissociation of H₂, CH₄ and NH₃ on elemental metals, derived from experiments, r²SCAN+rVV10 was off by 0.34 eV on average (55% of their mean size), and too low in 9. Of 24 differences over 0.3 eV between those cases, r²SCAN+rVV10 had the right sign in 24, and was off by 0.26 eV (35%) on average. Most of the references are for a rigid face, where ours relaxes. That of H₂ on Ru is on the way in from the gas, where ours is a later saddle. No precursor was checked. The methods' agreement is therefore also counted without them."], "members": [{"member": "MoCl₅", "note": "Its own record lists a doubt.", "r²SCAN+rVV10": -4.14, "rev-vdW-DF2": -3.47, "RPBE": -0.99}, {"member": "MoO₂Cl₂", "note": "Its own record lists a doubt.", "r²SCAN+rVV10": -2.26, "rev-vdW-DF2": -1.76, "RPBE": -0.14}], "agreement": {"margin": 0.03, "rev-vdW-DF2 against r²SCAN+rVV10": {"on_each_member's_sign": {"agree": 2, "disagree": 0}, "on_each_pair's_order": {"agree": 1, "disagree": 0}, "mean_difference": 0.585, "mean_absolute_difference_as_percent_of_the_mean_size": 18.3, "mean_absolute_difference_in_changes_between_members_as_percent_of_their_mean_size": 9.0}, "RPBE against r²SCAN+rVV10": {"on_each_member's_sign": {"agree": 2, "disagree": 0}, "on_each_pair's_order": {"agree": 1, "disagree": 0}, "mean_difference": 2.63, "mean_absolute_difference_as_percent_of_the_mean_size": 82.3, "mean_absolute_difference_in_changes_between_members_as_percent_of_their_mean_size": 54.8}}}]}